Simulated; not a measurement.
{"material": "amorphous SiO₂/largely crystalline HfO₂ with an oxide layer of 50% Dy and 50% Sm", "family": "dipole layers between amorphous silica and largely crystalline hafnia", "design": {"dopant": "Dy", "codopant": "Sm", "share": 50}, "added_cations_1e14_per_cm2": {"Dy": 3.63, "Sm": 3.63}, "method": "Learned potentials made this structure. NEP89 quenched the two films, and PET-MAD relaxed them, and then, with every mass set to 25 u, melted the middle of the stack at 5000 K, held it at 3200 K for 4.5 ps, cooled it to 1400 K in 9 ps and then to 100 K, and relaxed it. r²SCAN in our DFT code at 500 eV (PAW, Γ point, dipole correction) then relaxed it for up to 12 steps, towards 0.12 eV/Å. Atoms tagged 0 stayed where the potentials put them, and those tagged 2 moved as one body. The undoped stacks' and crystalline oxides' values were calculated beforehand in our DFT code, with the same PAW files. A threshold shift is the vacuum step of a blank, which is the same stack with a layer of HfO₂, less this stack's. The learned potential is poor for open 4f shells, so it melted Y in place of Dy, and only the DFT relaxation tells the two apart. There Dy is trivalent, with its 4f electrons held in the core, so their levels are left out of the gap. The learned potential is poor for open 4f shells, so it melted Y in place of Sm, and only the DFT relaxation tells the two apart. There Sm is trivalent, with its 4f electrons held in the core, so their levels are left out of the gap.", "check_against_measurements": "This method missed its check: for six elements, differences between mean shifts were 0.32 V off, where 0.25 was allowed and predicting no change gives 0.44. That supports a large change's direction, and not its size. The other quantities are unchecked. Measured with Dy alone, in other stacks: about −0.25 V from a 1 nm cap, of which an unknown share reached the interface (Van Elshocht et al., Journal of Vacuum Science and Technology B 27, 209, 2009). No measured shift was compared for Sm.", "limits": "There is no silicon channel, gate metal or fixed charge, and the layer was put at the interface by hand. The potentials have no explicit long-range electrostatics. PET-MAD's energies favour large dipoles more than r²SCAN's do, so it probably exaggerates differences between layers. The slab's free faces can set its gap. The melt's height is fixed by an assumed volume for each oxide, which the added thickness mostly repeats.", "note": "This is one small glass. Its step scatters from glass to glass by 0.6 to 1.2 V, depending on the layer, so only the mean of many is a prediction. A state's shares are as our DFT code divides it among the atoms, and another division would give other shares.", "caution": "Some of these results are doubtful; see the notes after them.", "zero_of_the_shifts": "The blank only adds HfO₂ to HfO₂, which should shift nothing, yet its vacuum step lies 0.26 ± 0.05 V from that of the stack with no layer, for an unknown cause. So the zero of these shifts is unsure by about that much, and those from the blank were mostly more negative than the measured ones.", "threshold_shift_of_all_cells_V": {"mean": -0.524, "standard_error": 0.077, "cells": 128, "mean_from_the_stack_with_no_layer": -0.259}, "r2SCAN": {"vacuum_step_hafnia_less_silica_eV": -1.093, "slab_gap_eV": 3.879, "highest_filled_state_shares": {"Si": 0.01, "O": 0.93, "Hf": 0.01, "Sm": 0.0, "Dy": 0.05}, "lowest_empty_state_shares": {"Si": 0.0, "O": 0.46, "Hf": 0.48, "Sm": 0.03, "Dy": 0.02}, "threshold_shift_V": 0.242, "largest_force_left_eV_per_angstrom": 0.084, "dopants": {"Dy": {"effective_coordination_number": 5.13, "oxygen_bond_angstrom": 2.236, "share_of_its_oxygens_on_Si": 0.16, "share_of_its_oxygens_on_Hf": 0.74}, "Sm": {"effective_coordination_number": 5.13, "oxygen_bond_angstrom": 2.323, "share_of_its_oxygens_on_Si": 0.28, "share_of_its_oxygens_on_Hf": 0.61}}, "Si_O_Si_bridges": 45, "oxygens_on_one_Si": 6, "O_O_bonds": 0}, "structure_from_the_learned_potentials": {"cell_angstrom": [10.5, 10.5, 29.0], "elements": "Si O Si O O O O O O Si O O O O Si Si O Si O Si O O O O Si O Si Si O O Si O O Si Si Si O O O Si O Si O O O Si Si Si Si O O O O O O O O O O O Si Si O O Si O O Si O O O O O O O Hf Hf O O Hf O O O Hf O O Hf O Hf O O Hf O Hf O O Hf Hf O O Hf O O Hf O O O O Hf Hf Hf O O O O O Hf O Hf O O O O O O O O Hf Hf O O O Hf Hf Hf O O O O O O Hf Hf O Sm O O Dy Dy O O O O Sm Sm O Dy O Sm Dy O O O O", "tags": "00010100001101010001111001111001111101100101001000011001000111011110001111212111112121212121211111221211212122221112212222211211122122121222122211111111111111111111", "positions_angstrom": [[9.522, 5.212, 6.247], [1.116, 10.161, 7.457], [8.882, 2.516, 6.24], [2.57, 9.352, 11.393], [2.77, 6.05, 5.414], [8.451, 6.027, 12.358], [8.828, 3.955, 5.463], [6.67, 3.954, 8.813], [2.35, 8.626, 5.532], [1.227, 9.735, 5.867], [0.314, 8.265, 12.089], [0.31, 5.305, 11.622], [7.623, 1.512, 5.973], [3.142, 7.992, 15.656], [9.323, 7.994, 6.186], [3.433, 4.52, 8.986], [2.025, 3.406, 5.152], [4.542, 7.228, 8.697], [2.175, 1.933, 7.202], [3.654, 9.85, 10.291], [8.558, 1.103, 10.455], [0.195, 1.242, 9.031], [2.614, 4.357, 12.689], [5.944, 7.46, 7.878], [6.15, 8.318, 6.499], [4.698, 2.048, 12.986], [8.146, 7.028, 13.588], [10.135, 7.959, 9.263], [2.864, 0.373, 9.288], [8.635, 5.38, 7.614], [1.447, 2.0, 5.745], [4.786, 0.181, 11.016], [6.14, 2.34, 10.737], [10.3, 9.215, 13.298], [9.341, 5.616, 11.044], [1.924, 5.179, 11.549], [1.71, 0.561, 5.024], [4.206, 3.135, 9.233], [9.249, 6.894, 10.066], [3.375, 7.465, 5.982], [9.518, 6.581, 5.404], [8.443, 1.089, 12.078], [7.717, 8.217, 6.079], [4.436, 5.77, 9.331], [3.365, 7.484, 7.608], [2.111, 4.739, 6.128], [1.656, 8.035, 11.243], [8.258, 4.146, 8.589], [6.875, 0.624, 7.139], [3.033, 4.495, 7.423], [9.944, 7.774, 7.692], [0.089, 3.28, 18.36], [8.195, 6.227, 15.031], [5.924, 9.937, 6.591], [8.842, 2.826, 7.838], [9.689, 9.427, 9.711], [4.935, 7.755, 5.527], [0.576, 4.932, 6.626], [10.242, 9.147, 5.498], [4.333, 8.475, 9.73], [9.258, 0.381, 9.184], [5.754, 2.697, 9.224], [5.98, 1.523, 8.131], [1.194, 7.753, 9.711], [5.525, 1.344, 11.858], [8.854, 4.383, 10.093], [9.264, 10.346, 12.769], [1.67, 0.915, 8.355], [10.326, 1.927, 5.868], [8.086, 10.448, 7.984], [2.207, 4.665, 10.018], [6.776, 7.858, 13.448], [5.279, 3.751, 16.246], [9.147, 8.462, 18.586], [1.378, 4.64, 23.971], [8.888, 4.524, 18.23], [8.384, 6.085, 22.441], [0.274, 8.223, 16.476], [3.752, 2.122, 18.151], [10.014, 1.906, 19.75], [1.004, 9.775, 14.134], [9.66, 0.594, 18.234], [6.627, 2.249, 21.965], [10.222, 7.181, 19.78], [1.372, 2.196, 23.908], [7.619, 6.205, 17.628], [3.127, 3.492, 23.547], [1.439, 6.246, 20.317], [6.628, 3.499, 23.552], [5.005, 1.131, 20.346], [4.882, 9.891, 23.968], [3.028, 7.516, 19.886], [10.125, 7.492, 21.95], [0.492, 9.698, 17.826], [6.852, 1.414, 15.389], [10.262, 6.066, 17.979], [6.49, 5.259, 15.904], [3.267, 0.717, 19.399], [6.632, 10.219, 22.154], [8.384, 9.897, 23.965], [6.572, 6.433, 19.523], [3.132, 4.963, 22.156], [3.326, 6.833, 18.044], [6.622, 2.555, 19.888], [10.128, 10.218, 22.144], [6.419, 4.438, 19.119], [3.126, 2.242, 21.96], [8.471, 6.174, 20.24], [4.882, 0.834, 22.445], [10.132, 8.746, 23.534], [1.379, 0.83, 22.433], [10.12, 2.246, 21.954], [2.12, 0.181, 17.421], [6.185, 8.207, 18.617], [8.197, 0.92, 20.314], [8.38, 2.204, 23.917], [4.882, 6.082, 22.444], [0.238, 1.841, 15.642], [3.133, 8.744, 23.538], [6.642, 7.497, 21.959], [3.135, 7.49, 21.955], [3.134, 10.215, 22.147], [4.876, 4.643, 23.976], [1.375, 1.023, 20.177], [5.506, 5.282, 14.136], [1.381, 7.449, 23.903], [5.605, 7.106, 16.035], [8.848, 7.595, 16.588], [5.245, 1.799, 16.636], [8.391, 7.453, 23.916], [6.631, 4.97, 22.162], [4.597, 9.451, 13.874], [8.379, 0.838, 22.439], [1.381, 6.077, 22.437], [4.592, 8.333, 17.255], [4.874, 2.2, 23.921], [4.997, 10.154, 16.534], [4.887, 7.45, 23.914], [8.381, 4.647, 23.972], [10.13, 4.964, 22.151], [3.776, 9.262, 19.13], [6.637, 8.747, 23.544], [10.127, 3.493, 23.543], [1.382, 9.891, 23.958], [6.573, 9.936, 14.522], [4.743, 6.404, 20.338], [7.849, 9.233, 16.358], [7.552, 10.068, 18.487], [1.769, 2.634, 16.797], [9.304, 8.131, 14.081], [8.189, 3.944, 16.475], [3.491, 1.816, 15.471], [6.605, 1.558, 18.18], [4.609, 7.302, 13.921], [1.796, 6.444, 16.58], [1.18, 8.604, 19.362], [3.916, 3.656, 14.216], [6.886, 0.595, 12.47], [2.897, 10.224, 15.003], [8.851, 2.382, 15.038], [2.269, 4.553, 15.814], [8.548, 3.349, 19.848], [8.774, 2.413, 12.876], [2.514, 6.75, 11.782]]}, "structure_after_r2SCAN": {"cell_angstrom": [10.5, 10.5, 29.0], "elements": "Si O Si O O O O O O Si O O O O Si Si O Si O Si O O O O Si O Si Si O O Si O O Si Si Si O O O Si O Si O O O Si Si Si Si O O O O O O O O O O O Si Si O O Si O O Si O O O O O O O Hf Hf O O Hf O O O Hf O O Hf O Hf O O Hf O Hf O O Hf Hf O O Hf O O Hf O O O O Hf Hf Hf O O O O O Hf O Hf O O O O O O O O Hf Hf O O O Hf Hf Hf O O O O O O Hf Hf O Sm O O Dy Dy O O O O Sm Sm O Dy O Sm Dy O O O O", "tags": "00010100001101010001111001111001111101100101001000011001000111011110001111212111112121212121211111221211212122221112212222211211122122121222122211111111111111111111", "positions_angstrom": [[9.522, 5.212, 6.247], [1.116, 10.161, 7.457], [8.882, 2.516, 6.24], [2.456, 9.402, 11.342], [2.77, 6.05, 5.414], [8.408, 5.601, 12.278], [8.828, 3.955, 5.463], [6.67, 3.954, 8.813], [2.35, 8.626, 5.532], [1.227, 9.735, 5.867], [0.224, 8.114, 11.973], [0.375, 5.2, 11.661], [7.623, 1.512, 5.973], [2.926, 7.39, 15.613], [9.323, 7.994, 6.186], [3.457, 4.506, 8.983], [2.025, 3.406, 5.152], [4.542, 7.228, 8.697], [2.175, 1.933, 7.202], [3.604, 9.819, 10.262], [8.539, 0.995, 10.506], [0.188, 1.186, 9.062], [2.78, 4.623, 12.84], [5.944, 7.46, 7.878], [6.15, 8.318, 6.499], [4.447, 1.798, 12.846], [7.956, 6.514, 13.519], [10.111, 7.891, 9.269], [2.879, 0.375, 9.255], [8.635, 5.38, 7.614], [1.447, 2.0, 5.745], [4.842, 0.071, 10.876], [6.104, 2.309, 10.75], [10.034, 8.842, 13.24], [9.408, 5.448, 11.021], [1.991, 5.201, 11.586], [1.71, 0.561, 5.024], [4.216, 3.116, 9.206], [9.296, 6.762, 10.079], [3.375, 7.465, 5.982], [9.518, 6.581, 5.404], [8.356, 0.877, 12.118], [7.717, 8.217, 6.079], [4.453, 5.759, 9.315], [3.365, 7.484, 7.608], [2.111, 4.739, 6.128], [1.61, 8.043, 11.181], [8.258, 4.146, 8.589], [6.875, 0.624, 7.139], [3.033, 4.495, 7.423], [9.944, 7.774, 7.692], [-0.16, 2.637, 18.352], [8.046, 5.724, 14.966], [5.924, 9.937, 6.591], [8.842, 2.826, 7.838], [9.632, 9.348, 9.722], [4.935, 7.755, 5.527], [0.576, 4.932, 6.626], [10.242, 9.147, 5.498], [4.252, 8.418, 9.749], [9.246, 0.322, 9.21], [5.762, 2.687, 9.229], [5.98, 1.523, 8.131], [1.194, 7.732, 9.646], [5.459, 1.24, 11.792], [8.97, 4.243, 10.038], [9.007, 10.014, 12.773], [1.67, 0.915, 8.355], [10.326, 1.927, 5.868], [8.086, 10.448, 7.984], [2.289, 4.605, 10.095], [6.532, 7.207, 13.304], [5.07, 3.179, 16.236], [8.905, 7.836, 18.594], [1.143, 3.861, 23.886], [8.606, 3.877, 18.27], [8.148, 5.306, 22.356], [-0.024, 7.624, 16.408], [3.552, 1.455, 18.13], [9.769, 1.206, 19.674], [0.668, 9.301, 14.208], [9.395, -0.055, 18.13], [6.391, 1.47, 21.88], [10.004, 6.502, 19.719], [1.136, 1.418, 23.823], [7.359, 5.554, 17.6], [2.892, 2.713, 23.462], [1.204, 5.523, 20.232], [6.393, 2.72, 23.467], [4.799, 0.367, 20.26], [4.646, 9.112, 23.883], [2.809, 6.785, 19.795], [9.89, 6.713, 21.865], [0.251, 9.063, 17.763], [6.661, 0.857, 15.359], [9.979, 5.428, 17.932], [6.336, 4.639, 15.832], [3.038, 0.002, 19.324], [6.396, 9.44, 22.069], [8.149, 9.118, 23.88], [6.33, 5.779, 19.488], [2.896, 4.184, 22.071], [3.169, 6.13, 17.961], [6.379, 1.876, 19.84], [9.892, 9.439, 22.059], [6.25, 3.765, 19.058], [2.891, 1.463, 21.875], [8.254, 5.428, 20.152], [4.646, 0.055, 22.36], [9.896, 7.967, 23.449], [1.144, 0.052, 22.348], [9.885, 1.467, 21.869], [1.921, -0.49, 17.407], [5.958, 7.545, 18.585], [7.971, 0.174, 20.249], [8.144, 1.425, 23.832], [4.646, 5.302, 22.359], [0.131, 1.15, 15.702], [2.897, 7.965, 23.453], [6.406, 6.718, 21.874], [2.899, 6.712, 21.87], [2.898, 9.436, 22.062], [4.64, 3.864, 23.891], [1.124, 0.274, 20.086], [5.43, 4.623, 14.076], [1.145, 6.67, 23.818], [5.402, 6.454, 15.974], [8.576, 6.965, 16.638], [5.06, 1.198, 16.596], [8.156, 6.674, 23.831], [6.395, 4.191, 22.077], [4.388, 8.873, 13.751], [8.144, 0.059, 22.354], [1.145, 5.298, 22.352], [4.39, 7.681, 17.168], [4.639, 1.42, 23.836], [4.806, 9.54, 16.507], [4.651, 6.671, 23.829], [8.145, 3.868, 23.887], [9.895, 4.185, 22.066], [3.547, 8.542, 19.082], [6.401, 7.968, 23.459], [9.891, 2.714, 23.458], [1.147, 9.112, 23.873], [6.421, 9.36, 14.36], [4.504, 5.65, 20.265], [7.611, 8.603, 16.33], [7.275, 9.419, 18.442], [1.603, 2.017, 16.852], [9.014, 7.725, 13.869], [8.022, 3.344, 16.447], [3.331, 1.275, 15.435], [6.428, 0.945, 18.117], [4.318, 6.621, 13.724], [1.529, 5.809, 16.515], [0.972, 7.868, 19.23], [3.712, 3.195, 14.294], [6.77, 0.484, 12.453], [2.67, 9.673, 14.964], [8.728, 1.734, 15.141], [2.023, 3.859, 15.742], [8.299, 2.616, 19.84], [8.78, 2.106, 13.013], [2.515, 6.792, 11.71]]}, "notes_on_the_results": {"known_limit": "Where our DFT code holds a lanthanide's 4f shell in the core, it uses pslibrary's PAW files with an added f projector. That projector was set by agreement with VASP, so a repeat in VASP isn't wholly independent. "}, "run_times": ["melt and quench of 2 cells with the learned potential PET-MAD, 64 runs (164 atoms): 3,714 to 6,602 s each on 4 vCPUs (AMD EPYC).", "r²SCAN relaxation in our DFT code, 128 runs (164 atoms): 125 to 1,239 s each on 16 vCPUs (AMD EPYC, Intel Xeon).", "HSE06 single point in our DFT code, 4 runs (164 atoms): 522 to 854 s each on 16 vCPUs (AMD EPYC, Intel Xeon)."]}